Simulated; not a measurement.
{"formula": "La3Bi2Te", "space_group": "Immm", "property": "orbital make-up of the electronic states", "method": {"name": "r²SCAN+rVV10, with Löwdin's projections of the states", "program": "our DFT code", "known_error": "In our tests on 61 crystals, our DFT code and VASP agreed within 0.05 eV on a centre and 1 point on a share nine times in ten, but another choice of orbitals often changes a share by 10 to 60% of itself, and typically moves a centre by 0.1 eV, or by 0.3 for an early metal's d and 0.7 for a metal's p."}, "notes": ["Our DFT code projects the states on free atoms' orbitals, made orthogonal by Löwdin's method, and our own script averages over energy, so counts and shares are approximate.", "A shell's centre is the mean energy of the middle 80% of its filled states, over all its element's atoms, and its marks are the means around their 10% and 90% points. Its count includes its share of the bonds, so a formally empty shell has one too.", "Energies are from the Fermi level, and states are counted down to −12 eV, or −17 for La 5d, Bi 6s, Bi 6p, Te 5s and Te 5p. A shell may have gaps between its marks, so its centre is a mean and needn't be a level. Weight in a distant band can pull a mark far out, and the centre too.", "Densities of states are of both spins, and are converged to about 5%, except beside narrow peaks and in dips. Those at the Fermi level are averaged over about 0.1 eV, so beside a steep edge they take in its tail.", "The rest of the states lies in shells that aren't named, such as most elements' outer s, or in no orbital, as between the atoms. Most metals' empty p shells aren't projected on, so their neighbours' counts and shares take in part of that weight.", "The d shell of La is wide enough to take in part of the neighbours' states, so its weight in the filled states and at the Fermi level can be too high.", "The f shell of La is empty in the free atom, so its count is mixed in from other states, and its weight in the filled states and at the Fermi level depends much on the projection.", "These states are calculated without spin–orbit coupling, which would split Bi 6p and Te 5p."], "values": {"filled_shells": {"La 5d": {"electrons_per_atom": 2.0, "centre_eV": null, "lower_mark_eV": null, "upper_mark_eV": -0.8}, "La 4f": {"electrons_per_atom": 0.2, "centre_eV": -1.91, "lower_mark_eV": -4.2, "upper_mark_eV": -0.3}, "Bi 6s": {"electrons_per_atom": 1.6, "centre_eV": -10.85, "lower_mark_eV": -11.1, "upper_mark_eV": -10.7}, "Bi 6p": {"electrons_per_atom": 3.7, "centre_eV": -2.33, "lower_mark_eV": -3.3, "upper_mark_eV": -1.6}, "Te 5s": {"electrons_per_atom": 1.6, "centre_eV": -12.09, "lower_mark_eV": -12.2, "upper_mark_eV": -11.9}, "Te 5p": {"electrons_per_atom": 4.4, "centre_eV": -3.86, "lower_mark_eV": -4.4, "upper_mark_eV": -2.8}}, "states_at_the_fermi_level_per_eV_per_atom": 0.36, "mean_states_per_eV_per_atom_in_ranges_from_the_fermi_level": {"−1.5 to 0 eV": 0.18, "−0.3 to 0 eV": 0.3, "0 to 0.3 eV": 0.46, "0 to 1.5 eV": 2.15}, "shares_at_the_fermi_level_percent": {"La 5d": 72, "La 4f": 13, "Bi 6p": 8, "Te 5p": 2, "the rest": 4}, "states_at_the_fermi_level_per_eV_per_atom_of_its_element": {"La 5d": 0.53, "La 4f": 0.096, "Bi 6s": 0.002, "Bi 6p": 0.084, "Te 5s": 0.002, "Te 5p": 0.044}}, "structure": {"cell": {"a": 4.651, "b": 6.571, "c": 13.93}, "sites": [["La", "2a", 0, 0, 0], ["La", "4i", 0, 0, 0.3317], ["Bi", "4j", 0.5, 0, 0.1663], ["Te", "2d", 0.5, 0, 0.5]], "relaxed_in": "r²SCAN+rVV10", "starting_structure": "a calculated one from the Open Quantum Materials Database"}, "ground_state": {"method": "r²SCAN+rVV10", "program": "our DFT code", "energy_above_hull_meV_per_atom": 0, "magnetic_order": "none"}, "notes_on_the_results": {"notes": ["Part of La 5d lies far down, among the s bands, which pull its lower mark down to −7.8 eV, and can pull its centre too, which comes out at −2.68 eV, so neither is given as a value.", "Within 1.5 eV of the Fermi level the density of states, per eV and atom and averaged over about 0.1 eV, is highest (13.56) at the upper end of that range. Within 1.5 eV of the Fermi level it is lowest (0.024) at −0.95 eV."]}, "run_times": {"this_property": ["Our DFT code, r²SCAN+rVV10 single point with density of states (6 atoms, 8×8×8 k-mesh, 15×15×15 k-mesh for the density of states): 49 s on 16 vCPUs (AMD EPYC)."]}}